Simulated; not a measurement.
{"formula": "Rb2TeSe2", "space_group": "Cmc2_1", "property": "Seebeck coefficient against doping and temperature", "of": {"carriers": "electrons"}, "method": {"name": "Boltzmann equation at a constant relaxation time, on r²SCAN's bands with spin–orbit coupling and without rVV10", "program": "The DFT code and BoltzTraP2 26.3.1", "known_error": "In our tests on 18 doped crystals with gaps under 1 eV in r²SCAN, it missed 76 measured coefficients by 24 μV/K in the median, and nine in ten by under 100."}, "notes": ["BoltzTraP2 interpolated the bands from 423 k-points that symmetry leaves distinct, and misses further points near the edges by about 1 meV.", "Each mass is that of one parabolic band with as many electrons and the same conductivity or Seebeck coefficient. Those are of the electrons alone, and count the undoped crystal's own among them.", "While one sign of carrier conducts, the coefficient depends on how the relaxation time changes with energy, and not on its length. The second set of values has scattering in proportion to the density of states, which in doped crystals missed measurements by more, nearly always falling short, and sometimes had the wrong sign.", "The highest power factor is sought among the dopings of 10¹⁷ to 10²¹ per cm³ that give the coefficient the carriers' own sign, and leave the Fermi level within 0.5 eV of the gap.", "Doping only moves the Fermi level in the static crystal's bands, which is crude at 10²¹ per cm³. Phonon drag and polarons are left out, and whether the crystal can be so doped or so heated isn't calculated.", "The remaining notes are on the crystal's structure and ground state.", "Without spin–orbit coupling, a narrow gap in r²SCAN+rVV10 of a compound of Sb, Te, Hg or Tl can be too wide as well as too narrow."], "caution": "Some of these results are doubtful; see the notes after them.", "values": {"net_doping_per_cm3": [1e+18, 1e+19, 1e+20, 1e+21], "seebeck_coefficient_microvolt_per_K": {"300 K": [-521, -323, -134, -23], "600 K": [-589, -391, -196, -53], "900 K": [-546, -433, -238, -86]}, "seebeck_coefficient_with_scattering_by_density_of_states_microvolt_per_K": {"300 K": [-486, -290, -114, 0], "600 K": [-561, -364, -171, -8], "900 K": [-561, -400, -204, -27]}, "seebeck_coefficient_by_axis_microvolt_per_K": {"a": {"300 K": [-525, -327, -135, -20], "600 K": [-589, -390, -194, -46], "900 K": [-570, -429, -233, -76]}, "b": {"300 K": [-464, -267, -72, -50], "600 K": [-523, -328, -134, -121], "900 K": [369, -350, -207, -167]}, "c": {"300 K": [-516, -319, -134, -28], "600 K": [-591, -394, -200, -63], "900 K": [-541, -440, -246, -99]}}, "conductivity_over_relaxation_time_1e18_per_ohm_m_s": {"300 K": [0.053, 0.54, 5.4, 38], "600 K": [0.052, 0.52, 5.1, 37], "900 K": [0.062, 0.48, 4.7, 36]}, "conductivity_over_relaxation_time_by_axis_1e18_per_ohm_m_s": {"a": {"300 K": [0.1, 1.0, 10, 68], "600 K": [0.098, 0.97, 9.6, 66], "900 K": [0.11, 0.9, 8.7, 64]}, "b": {"300 K": [0.0016, 0.015, 0.1, 0.28], "600 K": [0.00093, 0.0091, 0.071, 0.34], "900 K": [0.0025, 0.0068, 0.057, 0.43]}, "c": {"300 K": [0.059, 0.59, 5.8, 46], "600 K": [0.056, 0.56, 5.5, 46], "900 K": [0.07, 0.54, 5.3, 45]}}, "undoped_seebeck_coefficient_microvolt_per_K": {"600 K": -505, "900 K": -393}, "undoped_seebeck_coefficient_with_scattering_by_density_of_states_microvolt_per_K": {"600 K": -762, "900 K": -557}, "undoped_seebeck_coefficient_by_axis_microvolt_per_K": {"a": {"600 K": -676, "900 K": -495}, "b": {"600 K": 884, "900 K": 634}, "c": {"600 K": -446, "900 K": -357}}, "undoped_conductivity_over_relaxation_time_1e18_per_ohm_m_s": {"600 K": 0.0008, "900 K": 0.033}, "undoped_conductivity_over_relaxation_time_by_axis_1e18_per_ohm_m_s": {"a": {"600 K": 0.0014, "900 K": 0.056}, "b": {"600 K": 0.00013, "900 K": 0.0043}, "c": {"600 K": 0.0009, "900 K": 0.038}}, "undoped_carriers_of_each_sign_per_cm3": {"600 K": 1.2e+16, "900 K": 5.5e+17}, "fermi_level_above_the_conduction_band_bottom_eV": {"300 K": [-0.09, -0.03, 0.05, 0.32], "600 K": [-0.24, -0.12, 0.02, 0.31], "900 K": [-0.38, -0.22, -0.03, 0.29]}, "conductivity_mass_in_electron_masses": {"300 K": [0.53, 0.53, 0.52, 0.74], "600 K": [0.55, 0.55, 0.56, 0.75], "900 K": [0.59, 0.59, 0.6, 0.77]}, "seebeck_mass_in_electron_masses": {"300 K": [1.2, 1.2, 1.1, 0.78], "600 K": [1.1, 1.0, 1.0, 0.9], "900 K": [0.98, 0.98, 0.95, 1.0]}, "highest_power_factor_over_relaxation_time_1e10_W_per_m_K2_s": {"300 K": 9.9, "600 K": 20, "900 K": 30}, "doping_at_that_power_factor_per_cm3": {"300 K": 8e+19, "600 K": 1e+20, "900 K": 3e+20}, "seebeck_coefficient_at_that_power_factor_microvolt_per_K": {"300 K": -155, "600 K": -168, "900 K": -164}, "gap_of_these_bands_eV": 0.99}, "structure": {"cell": {"a": 7.917, "b": 10.927, "c": 7.972}, "sites": [["Rb", "4a", 0, 0.0767, 0], ["Rb", "4a", 0, 0.3996, 0.2], ["Te", "4a", 0, 0.279, 0.6419], ["Se", "8b", 0.2544, 0.1609, 0.3386]], "relaxed_in": "r²SCAN+rVV10", "starting_structure": "a calculated one from the Materials Cloud three-dimensional crystals database, as copied in the data set Massive Atomic Diversity"}, "ground_state": {"method": "r²SCAN+rVV10", "program": "dft", "energy_above_hull_meV_per_atom": 0, "magnetic_order": "none"}, "notes_on_the_results": {"notes": ["The undoped crystal's own electrons and holes change the coefficient by 10 μV/K or more up to 10¹⁸ per cm³ at 900 K, and the second set's often at heavier doping and lower temperature too. Those values hang on the gap, and on giving electrons and holes the same relaxation time. r²SCAN usually makes a gap too narrow. HSE06 gives these bands a gap of 1.41 eV.", "The bands have a gap of 0.99 eV, against a gap of 1.04 eV without spin–orbit coupling.", "Within 0.3 eV of their bottom, the conduction bands have minima at the zone-boundary point k = (0, 1, 0) (one valley). Here k is in the reciprocal axes of the conventional cell. Valleys with a barrier of under 15 meV between them count as one.", "The undoped values hang on the gap, and the coefficient above all on the assumption that electrons and holes have the same relaxation time. At 600 K they hold only for a perfect crystal, since a real one's defects can outnumber so few carriers. At 300 K the gap is too wide for the sums to give them.", "The values without an axis are for grains of all orientations side by side. It can conduct under 5% as well along b as it does at best, so the coefficient there is of little use, and a few carriers of the other sign can set it."]}, "run_times": {"this_property": ["r²SCAN single point, 2 runs (10 atoms): 19 s (128 k-points) and 21 s (32 k-points) on 4 vCPUs (Intel Xeon).", "r²SCAN single point with band energies, 2 runs (10 atoms, 32 k-points): 10 s (bands at 53 k-points) and 10 s (bands at 40 k-points) on 16 vCPUs (Intel Xeon).", "r²SCAN+SOC single point with band energies, 4 runs (10 atoms, 32 k-points): from 25 s (bands at 32 k-points) to 98 s (bands at 156 k-points) on 16 vCPUs (AMD EPYC), summing to 4.2 min.", "BoltzTraP2, band interpolation and Boltzmann transport (10 atoms, 14 bands, 423 irreducible k-points): 10 s on 4 vCPUs (Intel Xeon).", "BoltzTraP2, band interpolation and search for valleys (10 atoms, 14 bands, 423 irreducible k-points): 7 s on 4 vCPUs (Intel Xeon).", "Together these used 76 vCPU-minutes."]}}